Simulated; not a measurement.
{"formula": "VCrAlC", "space_group": "P6_3mc", "property": "orbital make-up of the electronic states", "method": {"name": "r²SCAN, with Löwdin's projections of the states", "program": "our DFT code", "known_error": "In our tests on 61 crystals, our DFT code and VASP agreed within 0.05 eV on a centre and 1 point on a share nine times in ten, but another choice of orbitals often changes a share by 10 to 60% of itself, and typically moves a centre by 0.1 eV, or by 0.3 for an early metal's d and 0.7 for a metal's p."}, "notes": ["Our DFT code projects the states on free atoms' orbitals, made orthogonal by Löwdin's method, and our own script averages over energy, so counts and shares are approximate.", "A shell's centre is the mean energy of the middle 80% of its filled states, over all its element's atoms, and its marks are the means around their 10% and 90% points. Its count includes its share of the bonds, so a formally empty shell has one too.", "Energies are from the Fermi level, and states are counted down to −17 eV. A shell may have gaps between its marks, so its centre is a mean and needn't be a level. Weight in a distant band can pull a mark far out, and the centre too.", "Densities of states are of both spins, and are converged to about 5%, except beside narrow peaks and in dips. Those at the Fermi level are averaged over about 0.1 eV, so beside a steep edge they take in its tail.", "The rest of the states lies in shells that aren't named, such as most elements' outer s, or in no orbital, as between the atoms. Most metals' empty p shells aren't projected on, so their neighbours' counts and shares take in part of that weight.", "The remaining notes are on the crystal's structure and ground state.", "r²SCAN puts the magnetic metals Cr, Fe and Co too low in energy beside many of their compounds, so one that has been made can seem unstable, most of all where that element is among its competing phases.", "r²SCAN can give a metal moments that are too large, or that the real one lacks, and can choose the wrong order."], "caution": "The crystal's structure or ground state is in some doubt; see the notes after the results.", "values": {"filled_shells": {"V 3d": {"electrons_per_atom": 3.9, "centre_eV": -2.55, "lower_mark_eV": -6.4, "upper_mark_eV": -0.4}, "Cr 3d": {"electrons_per_atom": 5.1, "centre_eV": -2.62, "lower_mark_eV": -6.2, "upper_mark_eV": -0.5}, "Al 3p": {"electrons_per_atom": 2.3, "centre_eV": -3.53, "lower_mark_eV": -7.5, "upper_mark_eV": -1.4}, "C 2p": {"electrons_per_atom": 3.2, "centre_eV": -4.76, "lower_mark_eV": -6.4, "upper_mark_eV": -3.0}}, "states_at_the_fermi_level_per_eV_per_atom": 0.5, "mean_states_per_eV_per_atom_in_ranges_from_the_fermi_level": {"−1.5 to 0 eV": 0.54, "−0.3 to 0 eV": 0.57, "0 to 0.3 eV": 0.5, "0 to 1.5 eV": 0.7}, "shares_at_the_fermi_level_percent": {"Cr 3d": 46, "V 3d": 43, "Al 3p": 5, "C 2p": 3, "the rest": 3}, "states_at_the_fermi_level_per_eV_per_atom_of_its_element": {"V 3d": 0.87, "Cr 3d": 0.92, "Al 3p": 0.097, "C 2p": 0.064}}, "structure": {"cell": {"a": 2.877, "c": 13.017}, "sites": [["V", "2b", "1/3", "2/3", 0], ["Cr", "2b", "1/3", "2/3", 0.33], ["Al", "2b", "1/3", "2/3", 0.6659], ["C", "2a", 0, 0, 0.4133]], "relaxed_in": "r²SCAN", "starting_structure": "a calculated one from the Open Quantum Materials Database"}, "ground_state": {"method": "r²SCAN", "program": "our DFT code", "energy_above_hull_meV_per_atom": 74, "magnetic_order": "antiferromagnetic"}, "notes_on_the_results": {"notes": ["Within 1.5 eV of the Fermi level the density of states, per eV and atom and averaged over about 0.1 eV, is highest (1.03) at the upper end of that range. Within 1.5 eV of the Fermi level it is lowest (0.37) at −0.85 eV.", "The remaining notes are on the crystal's structure and ground state.", "A non-collinear magnetic order, of which none was calculated, is likely to be lower.", "In its magnetic order, a distortion strains the crystal by up to 0.2% and shifts atoms by up to 0.01 Å, which is averaged out in the structure that is given."]}, "run_times": {"this_property": ["Our DFT code, r²SCAN single point with density of states (32 atoms, 126 k-points, 780-point k-mesh for the density of states, spin-polarised): 5.7 min on 16 vCPUs (AMD EPYC)."]}}